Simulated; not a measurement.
{"formula": "LaAuOS", "space_group": "P2_1", "property": "Mössbauer parameters", "of": {"nucleus": "197Au"}, "method": {"name": "r²SCAN", "program": "dft", "known_error": "Those of linear gold(I) were 11 to 38% too small, and those of square-planar gold(III) up to 1.9 mm/s off, most of all where the measured one is near zero."}, "notes": ["Spin–orbit coupling is left out, which can move the gradients at and beside Au. In our tests it moved some heavy elements' by next to nothing, and Bi's in Bi₂Se₃ by over half.", "The line was fitted to shifts from −1.47 to +2.45 mm/s, so one outside that range may be further off.", "The remaining notes are on the crystal's structure and ground state.", "In our tests on compounds of Rh, Ir, Pd, Pt or Au with oxygen or a halogen, the gap in r²SCAN was typically 30 to 50% narrower than HSE06's, which may itself be too wide."], "values": {"sites": {"Au1": {"isomer_shift_mm_per_s": null, "quadrupole_splitting_mm_per_s": -5.21, "Vzz_1e21_V_per_m2": -49.1, "asymmetry": 0.01, "Vzz_axis": "towards a neighbouring S"}, "Au2": {"isomer_shift_mm_per_s": null, "quadrupole_splitting_mm_per_s": -5.89, "Vzz_1e21_V_per_m2": -55.5, "asymmetry": 0.08, "Vzz_axis": "towards a neighbouring S"}}}, "structure": {"cell": {"a": 5.921, "b": 5.921, "c": 11.137, "beta": 96.64}, "sites": [["La", "2a", 0.0203, -0.0028, 0.1068], ["La", "2a", 0.4769, 0, 0.8933], ["Au", "2a", 0.1994, 0.3157, 0.4915], ["Au", "2a", 0.5, 0.0612, 0.2907], ["O", "2a", 0.2496, 0.7458, 0.0003], ["O", "2a", 0.2498, 0.2458, 0.997], ["S", "2a", 0.2159, 0.3399, 0.2877], ["S", "2a", 0.2206, 0.2874, 0.6978]], "relaxed_in": "r²SCAN", "starting_structure": "a calculated one from the Open Quantum Materials Database"}, "ground_state": {"method": "r²SCAN", "program": "dft", "energy_above_hull_meV_per_atom": 87, "magnetic_order": "none"}, "notes_on_the_results": {"notes": ["The parameters are for atoms at rest. Velocities are for the γ ray of 77.3 keV. The splitting has the sign of eQVzz, for the ground level's tabulated quadrupole moment Q of +547 mb (Stone, IAEA, INDC(NDS)-0833, 2021). A site's number counts its element's sites in the structure's order.", "At Au1 the isomer shift comes out as +1.89 mm/s.", "At Au2 the isomer shift comes out as +3.44 mm/s.", "By Löwdin's projections in the DFT code, Au1's d orbitals hold 9.69 electrons, and dxy + dx²−y² − (dxz + dyz)/2 − dz² is +0.26, with z along the axis of Vzz; Au2's d orbitals hold 9.62 electrons, and dxy + dx²−y² − (dxz + dyz)/2 − dz² is +0.24, with z along the axis of Vzz. These counts move charge from anions to cations, so they compare only between sites with like neighbours, and to about 0.03 electron. A positive imbalance makes Vzz more positive, but uneven p orbitals, which aren't counted, often outweigh it.", "The isomer shift is against a source in Pt, from the density at the nucleus by a straight line that is fitted to the measured shifts of 12 sites. It misses those by nearly a fifth of their range, so the shift isn't given as a value.", "The remaining notes are on the crystal's structure and ground state.", "The crystal lies 87 meV per atom above another structure of this formula, one from OQMD in space group Cmme."]}, "run_times": {"this_property": ["r²SCAN single point with electric field gradients (16 atoms, 120 k-points): 71 s on 4 vCPUs (Intel Xeon).", "r²SCAN single point (16 atoms, 120 k-points): 28 s on 16 vCPUs (AMD EPYC).", "Together these used 12 vCPU-minutes."]}}